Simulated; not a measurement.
{"formula": "K2CeU2S6", "space_group": "C2/m", "property": "magnetic ground state among collinear orders", "method": {"name": "r²SCAN+rVV10", "program": "dft", "known_error": "On compounds of Ce, Yb and the actinides in our tests, it told rightly whether a magnet has a net moment or is an antiferromagnet in 29 of 41, and gave moments to 30 of 43 that have no magnetic order. Its competing phases and elements may have used any of our builds. Put on one zero, their energies agreed within 0.13 meV per atom in nine of ten, but about one magnetic run in fifty ended in another state."}, "notes": ["The moments are spins alone, and a site's is that within a sphere whose radius is about 0.4 of its atom's shortest bond.", "A label such as S1 counts that element's sites, in the structure's order.", "The values with spin–orbit coupling rest on a further run, with no atom moved and the spins started along c. All the others leave it out. A small change in Ce's spin doesn't show that the coupling matters little.", "The polarisation is averaged over about 0.1 eV.", "r²SCAN leaves the 4f electron of trivalent Ce at the Fermi level, which can make an insulator a metal. A partly filled 4f shell has several states in r²SCAN, and a calculation can end in one that is up to 0.1 eV per atom above the lowest.", "A partly filled 5f shell has several states in r²SCAN, and a calculation can end in one that is up to 0.1 eV per atom above the lowest, with another gap and another ranking of the magnetic orders.", "The moments on uranium are the spins alone, without the orbital moment, which opposes the spin and is usually as large or larger. The real moments on uranium, and their order, may be quite different, or they may vanish.", "r²SCAN+rVV10 can give a metal moments that are too large, or that the real one lacks, and can choose the wrong order.", "The moment on Ce is the spin alone, without the orbital moment, which opposes the spin and is usually larger."], "caution": "Some of these results are doubtful; see the notes after them.", "structure": {"cell": {"a": 7.115, "b": 12.451, "c": 7.676, "beta": 107.66}, "sites": [["K", "4g", 0, 0.165, 0], ["Ce", "2c", 0, 0, 0.5], ["U", "4h", 0, 0.3346, 0.5], ["S", "4i", 0.2741, 0, 0.2969], ["S", "8j", 0.236, 0.173, 0.7]], "relaxed_in": "r²SCAN+rVV10", "starting_structure": "a calculated one from the Alexandria database"}, "values": {"magnetic_order": "ferromagnetic", "kind_of_order_is_decided_in_this_method": false, "net_moment_μB_per_formula_unit": 6.0, "magnetisation_T": 0.22, "site_moments_μB": {"Ce": 1.02, "U": 2.25, "S1": -0.04, "S2": -0.05}, "spin_polarisation_at_fermi_level_percent": 100, "whole_band_gap_of_the_insulating_spin_eV": 3.36, "with_spin_orbit": {"sizes_of_spin_moments_μB": {"Ce": 1.01, "U": 2.12}, "net_spin_moment_μB_per_formula_unit": 5.75}, "without_it_on_the_same_k_points": {"sizes_of_spin_moments_μB": {"Ce": 1.02, "U": 2.25}, "net_spin_moment_μB_per_formula_unit": 6.0}, "list_of_orders_from_another_structure_or_filling": [{"order": "spins opposed in none of the U–U pairs at 4.12 Å, all of the Ce–Ce pairs at 7.69 Å and all of the Ce–U pairs at 4.09 Å", "energy_meV_per_magnetic_atom": -10.2}, {"order": "spins opposed in 1/3 of the U–U pairs at 4.12 Å, none of the Ce–Ce pairs at 7.69 Å and half of the Ce–U pairs at 4.09 Å", "energy_meV_per_magnetic_atom": -10.1}, {"order": "spins opposed in 2/3 of the U–U pairs at 4.12 Å, all of the Ce–Ce pairs at 7.69 Å and half of the Ce–U pairs at 4.09 Å", "energy_meV_per_magnetic_atom": -2.0}, {"order": "parallel spins", "energy_meV_per_magnetic_atom": 0}, {"order": "Ce opposed to U (spins opposed in none of the U–U pairs at 4.12 Å, none of the Ce–Ce pairs at 7.69 Å and all of the Ce–U pairs at 4.09 Å)", "energy_meV_per_magnetic_atom": 8.8}, {"order": "spins opposed in all of the U–U pairs at 4.12 Å, none of the Ce–Ce pairs at 7.69 Å and half of the Ce–U pairs at 4.09 Å", "energy_meV_per_magnetic_atom": 84}]}, "ground_state": {"method": "r²SCAN+rVV10", "program": "dft", "energy_above_hull_meV_per_atom": 39}, "notes_on_the_results": {"notes": ["By their coarse meshes of k-points, the list's energies can be several meV off.", "The runs in the list of orders had another structure, spin state or filling of the orbitals than the ground state, so their energies don't measure the coupling of its spins.", "The magnetic order is undecided, since no other order was obtained on this structure. The values are for the one that reached it.", "This is the lowest state found from 16 collinear starts. The list's distances and energies, per Ce or U atom, are from rougher runs with fewer k-points, on the structure to which parallel spins first relaxed. The differences below zero are too small for those runs to tell, and the lowest had no final run. The list leaves out further states, from −2.0 up.", "Parallel spins gain 21 meV per Ce or U atom by a distortion that changes the crystal's symmetry, to which an opposed start led. Much of that gain may come from another filling of the f orbitals, and not from the atoms' moves. No other order was obtained there, so none is compared with it.", "A distortion to a lower symmetry strains the crystal by up to 0.4% and shifts atoms by up to 0.02 Å, which is averaged out in the structure that is given. Before that averaging, U has 6 S at 2.75 to 2.80 Å.", "It is a half-metal, with its gap in the minority spin. r²SCAN puts the filled 5f levels of uranium too high and the empty ones too low, which can close a gap, and then makes its magnetic order and spin polarisation unreliable."]}}